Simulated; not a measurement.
{"reaction": "[In(H₂O)₆]³⁺ + SO₃²⁻ ⇌ [In(SO₃)(H₂O)₅]⁺ + H₂O", "what": "Binding of SO₃²⁻, to give In(III) with 1 × sulfite, at a net charge of +1", "ligand": {"name": "sulfite", "as_a_neutral_molecule": "H₂SO₃", "SMILES_without_its_movable_protons,_and_with_its_donors_numbered": "[O-:1][S:4]([O-:2])=[O:3]"}, "about": "An equilibrium in water at 25 °C and infinite dilution, of the sort that decides what wet etches, cleans and polishes dissolve and keep in solution. A complex here has one central atom, and is given in its lowest form found, with whatever number of bound waters that has. Ions and ligands are crossed to fill series, so many of these species would really precipitate, polymerise or react further, or form too slowly to be seen, and none of that is considered.", "series": ["Binding of SO₃²⁻, to give M(III) with 1 × sulfite, at a net charge of +1", "Binding of L, with a charge of −2, to give In(III) with 1 × L, at a net charge of +1", "Binding of SO₃²⁻, to give In(III) with n × sulfite, at a net charge of +3 − 2n"], "method": {"solvent": "There are two models of the water, both inside a continuum. The fuller one gives each solute 12 explicit outer waters, beyond any that are bound to its centre. The other has no outer waters. The continuum has no hydrogen bonds, and hydrates small or highly charged ions too weakly, so without outer waters a reaction that neutralises charge is often too favourable by many powers of ten.", "structures": "The learned potential OrbMol-v2, with a cheap continuum and corrections from DFT, searched the number of bound waters, the donors, the protons' places, the shape and the conformation. The lowest forms were then relaxed in B3LYP-D4 by PySCF, in C-PCM water with SMD's radii, with def2-SVP on H to F, def2-TZVP on heavier atoms (less the main groups' f functions), and diffuse functions on N, chalcogens and halogens. They were ranked by their free energy in ωB97M-V, the main method, less 8 kJ/mol for each bound water, which is our estimate of its gain from outer waters. The lowest was given outer waters, as were any close second and any likely form with one or two more bound waters, which may last only among outer ones. The lowest of those was then taken, by that method and the potential's vibrations, or by DFT's own where those were in doubt. It's used in every method. The model with no outer waters uses the form from which that cluster was begun, which needn't be its own lowest. Except under its clusters, a species is described below as it is with no outer waters.", "outer_waters": "The learned potential searched about 250 arrangements of the outer waters on that form, and B3LYP-D4 relaxed the whole of the likeliest cluster in which the solute keeps its protons and ligands. Its vibrations are from one-sided differences of DFT's forces, less the potential's estimate of their anharmonic error. A solute X has the chemical potential of X(H₂O)₁₂, less that of (H₂O)₁₂ at a twelfth of the liquid's concentration. One minimum so stands for the liquid's many arrangements. Bound waters may come off as it relaxes, which leaves more than 12 outer ones, and those further ones are subtracted at water's own chemical potential. The solute's conformation isn't searched again among the waters, so it may keep an inner hydrogen bond that they would really open. A free ligand, or an ion with only water's ligands, usually has the mean of two or three independent searches. Any CCSD(T) value with outer waters is ωB97M-V's, plus what CCSD(T) changes in the reaction without them, in which each proton is for this counted as H₃O⁺ less H₂O. There is none if a species has another form among the waters.", "free_energies": "All methods share the terms for nuclear motion: a rigid rotor with B3LYP-D4's unscaled harmonic vibrations, from differences of its forces, with Grimme's free-rotor entropy for modes under about 100 cm⁻¹. Small imaginary wavenumbers, which waters' nearly free turns often give, count as real. The terms include the spin's multiplicity and the symmetry number, which for a complex and its clusters is that of its donors on the nearest ideal polyhedron, halved if it's chiral and its ligand isn't. A linear complex has the whole molecule's, if that is larger. Other forms, conformers and orbital degeneracy aren't counted. Solutes are at 1 mol/L, and water is the pure liquid.", "energies": "Final energies are single points by PySCF, in the def2-TZVPD basis with density fitting, in SMD's continuum of water at 25 °C, with SMD18's radii for Br and I and at least 2 Å for each metal. Elements past Kr have def2's scalar-relativistic core potentials, and there is no other relativity, no spin–orbit coupling and no counterpoise correction. The second continuum is C-PCM, with 1.2 times the van der Waals radii (1.32 Å for H, and at least 2.4 Å for metals) and no surface tensions. The values in a vacuum are on the same structures. There most ions with two or more negative charges don't bind their last electrons, which only the basis holds in. CCSD(T) is a composite estimate of its basis limit in a vacuum, with ωB97M-V's solvation energy added: Hartree–Fock in quadruple zeta, MP2's correlation extrapolated from triple and quadruple zeta (both by PySCF), and Psi4's DLPNO-CCSD(T) less its local MP2 in triple zeta, with its normal cut-offs, but for a tight one on pairs and looser ones on triples. The bases are jun-cc-pV(n+d)Z for H, B to F and Al to Cl, cc-pwCVnZ for the d block, and aug-cc-pwCVnZ less its highest diffuse shell for the heavier p block, with core potentials from Cu on. The d block's outer cores and the heavier p block's d shells are correlated, and other cores are frozen. On 14 small reactions of ours, the local approximation was 0.014 eV (0.6% of their mean size) from canonical CCSD(T) on average, and at most 0.04 eV (3%), and bound every complex a little too weakly.", "water": "With outer waters, a water molecule's chemical potential is the step from (H₂O)₁₂ to (H₂O)₁₃, by the means of about 16 searches of each. Without them, it's that of one molecule in the continuum, at 55.34 mol/L.", "properties": "Charges, spins and Wiberg's bond orders are of ωB97M-V's orbitals in SMD, in intrinsic atomic orbitals that are built on the free atoms' Hartree–Fock orbitals. The frontier levels are that calculation's too, where the lowest empty one is often a diffuse state, and the dipole is about the centre of mass.", "tests": "Of 464 species that were searched again with twice the starts, 13 came out over 14 kJ/mol lower with outer waters, which is 2.5 powers of ten in a constant, and 13 as much higher. The largest fall was 25 kJ/mol. Of 925 searches of outer waters on ions that had several, 1 ended over 25 kJ/mol above their middle one, or the lower of two. Such a stray is left out, but wouldn't be noticed in a complex with a ligand, which nearly always has only one. In 189 reactions with no outer waters, ωB97M-V/def2-QZVPPD was 2.9 kJ/mol from the main method on average (4.2% of their free energies' mean size). In 189 reactions with no outer waters, ωB97M-V by Psi4 was 0.9 kJ/mol from the main method on average (1.3% of their free energies' mean size).", "runs": "The runs below include those on rival forms, whose warnings needn't apply to the forms that are used."}, "results": [{"model": "with 12 outer waters", "equation": "[In(H₂O)₆]³⁺ + SO₃²⁻ ⇌ [In(SO₃)(H₂O)₅]⁺ + H₂O", "known_error": "Against 553 binding constants that were measured, or follow from measured constants, ωB97M-V's values with 12 outer waters were 2.5 powers of ten off on average (50% of their mean size), with a mean error of +1.8. The other methods' average misses were: PBE0-D3(BJ) 3.3, r²SCAN-D4 2.9, CCSD(T) 2.5 (on 131). Between like-charged cases that differ only in the ion or the ligand, the 2741 changes were off by 67% of their measured mean size, and 92% of the 1754 of a power of ten or more had the right sign. Within one oxidation state, the 2708 changes were off by 67% of their measured mean size, and 92% of the 1736 of a power of ten or more had the right sign. The check of ωB97M-V, whose marks were 2 powers of ten, 50% and 85%, was missed. For the 172 with a ligand that we class, like this one, as binding by two donors, the mean error was +2.3, with a standard deviation of 1.8. For the 22 with this case's charges, the mean error was +1.6, with a standard deviation of 1.7. For the 17 with this ion, the mean error was +0.4, with a standard deviation of 2.4. Too few have this ligand to give an error for those.", "scatter": "Independent searches of one solute's outer waters scatter by about 6 kJ/mol, which here is a standard deviation of about 1.4 in the value.", "log₁₀ K of binding": {"ωB97M-V": 8.7, "PBE0-D3(BJ)": 7.7, "r²SCAN-D4": 8.6, "CCSD(T)": 9.7}, "agreement": "The 4 methods agree in sign, and span 2.0, or 23% of ωB97M-V's value. They share the structures and the model of the water, whose errors aren't in that spread."}, {"model": "with no outer waters", "equation": "[In(H₂O)₆]³⁺ + SO₃²⁻ ⇌ [In(SO₃)(H₂O)₅]⁺ + H₂O", "known_error": "Against 553 binding constants that were measured, or follow from measured constants, ωB97M-V's values with no outer waters were 9.3 powers of ten off on average (185% of their mean size), with a mean error of +9.3. The other methods' average misses were: PBE0-D3(BJ) 10.0, r²SCAN-D4 10.1, LC-ωPBE-D3(BJ) 10.4, CCSD(T) 9.1 (on 188). Between like-charged cases that differ only in the ion or the ligand, the 2741 changes were off by 121% of their measured mean size, and 93% of the 1754 of a power of ten or more had the right sign. Within one oxidation state, the 2708 changes were off by 120% of their measured mean size, and 93% of the 1736 of a power of ten or more had the right sign. The check of ωB97M-V, whose marks were 2 powers of ten, 50% and 85%, was missed. For the 172 with a ligand that we class, like this one, as binding by two donors, the mean error was +9.8, with a standard deviation of 4.6. For the 22 with this case's charges, the mean error was +14.4, with a standard deviation of 6.3. For the 17 with this ion, the mean error was +11.2, with a standard deviation of 5.1. Too few have this ligand to give an error for those.", "log₁₀ K of binding": {"ωB97M-V": 24.5, "PBE0-D3(BJ)": 24.1, "r²SCAN-D4": 25.9, "LC-ωPBE-D3(BJ)": 23.2, "CCSD(T)": 25.5}, "agreement": "The 5 methods agree in sign, and span 2.7, or 11% of ωB97M-V's value. They share the structures and the model of the water, whose errors aren't in that spread.", "in_another_continuum": {"ωB97M-V in C-PCM": 38.9}}], "free_energy's_parts_kJ_per_mol": {"ωB97M-V energy in a vacuum": -2601.3, "ωB97M-V SMD solvation": 2445.8, "B3LYP-D4 nuclear motion, with spin and symmetry": 15.8, "total with no outer waters": -139.7, "ωB97M-V change to the model with outer waters": 89.9, "total with 12 outer waters": -49.8}, "species": [{"species": "[In(H₂O)₆]³⁺", "spin": "singlet", "coordination_number": 6, "shape": "octahedral", "bonds_to_the_centre": [{"donor": "H₂O", "B3LYP-D4_lengths_Å": [2.191, 2.192, 2.193, 2.193, 2.197, 2.199], "ωB97M-V_bond_orders": [0.33, 0.33, 0.33, 0.33, 0.33, 0.33]}], "ωB97M-V_charges_e": {"In": 1.79, "H₂O, on average": 0.2}, "most_positive_proton": {"on": "O", "ωB97M-V_charge_e": 0.451, "B3LYP-D4_bond_length_Å": 0.974}, "ωB97M-V_levels_eV": {"highest filled": -13.05, "lowest empty": -0.287}, "ωB97M-V_dipole_D": 6.04, "ωB97M-V_SMD_solvation_energy_kJ_per_mol": -1974.4, "CCSD_T1_diagnostic": 0.0109, "B3LYP-D4_zero_point_energy_kJ_per_mol": 389.9, "symmetry_number": 24, "searched": {"relaxations by the learned potential": 264, "constitutions ranked by DFT": 9, "forms that DFT began to relax": 6}, "other_forms": [{"form": "[In(H₂O)₇]³⁺", "spin": "singlet", "shape": "capped trigonal prismatic", "donors": {"H₂O": 7}, "free_energy_above_it_with_no_outer_waters_kJ_per_mol": {"ωB97M-V": 15.3, "PBE0-D3(BJ)": 21.7, "r²SCAN-D4": 11.4, "LC-ωPBE-D3(BJ)": 23.9}}, {"form": "[In(H₂O)₈]³⁺", "spin": "singlet", "shape": "square antiprismatic", "donors": {"H₂O": 8}, "free_energy_above_it_with_no_outer_waters_kJ_per_mol": {"ωB97M-V": 23.5, "PBE0-D3(BJ)": 35.5, "r²SCAN-D4": 18.6, "LC-ωPBE-D3(BJ)": 40.1}}], "forms_compared_with_outer_waters": {"about": "Each is from its own search, and as DFT left it. Their free energies are by ωB97M-V and the learned potential's vibrations, and are unsure by about 10 kJ/mol. ", "forms": [{"form": "[In(H₂O)₆]³⁺", "spin": "singlet", "shape": "octahedral", "donors": {"H₂O": 6}, "free_energy_kJ_per_mol": 0}, {"form": "[In(H₂O)₈]³⁺", "spin": "singlet", "shape": "dodecahedral", "donors": {"H₂O": 8}}]}, "its_clusters_with_outer_waters": [{"hydrogen_bonds_given_to_the_outer_waters": 12, "hydrogen_bonds_taken_from_them": 3, "ωB97M-V_charge_on_them_e": 0.91, "B3LYP-D4_bonds_to_the_centre_Å": {"H₂O": [2.196, 2.199, 2.2, 2.203, 2.204, 2.215]}, "ωB97M-V_chemical_potential_less_that_with_no_outer_waters_kJ_per_mol": -68.6}, {"hydrogen_bonds_given_to_the_outer_waters": 12, "hydrogen_bonds_taken_from_them": 2, "ωB97M-V_charge_on_them_e": 0.98, "B3LYP-D4_bonds_to_the_centre_Å": {"H₂O": [2.168, 2.185, 2.198, 2.198, 2.219, 2.233]}, "ωB97M-V_chemical_potential_less_that_with_no_outer_waters_kJ_per_mol": -74.7}]}, {"species": "SO₃²⁻", "spin": "singlet", "ωB97M-V_most_negative_donor's_charge_e": -1.2, "ωB97M-V_levels_eV": {"highest filled": -7.497, "lowest empty": 1.403}, "ωB97M-V_dipole_D": 2.82, "ωB97M-V_SMD_solvation_energy_kJ_per_mol": -1006.7, "CCSD_T1_diagnostic": 0.023, "B3LYP-D4_zero_point_energy_kJ_per_mol": 24.2, "symmetry_number": 3, "searched": {"relaxations by the learned potential": 176, "constitutions ranked by DFT": 1, "forms that DFT began to relax": 4}, "its_clusters_with_outer_waters": [{"hydrogen_bonds_given_to_the_outer_waters": 0, "hydrogen_bonds_taken_from_them": 9, "ωB97M-V_charge_on_them_e": -0.74, "ωB97M-V_chemical_potential_less_that_with_no_outer_waters_kJ_per_mol": -51.6}, {"hydrogen_bonds_given_to_the_outer_waters": 0, "hydrogen_bonds_taken_from_them": 8, "ωB97M-V_charge_on_them_e": -0.67, "ωB97M-V_chemical_potential_less_that_with_no_outer_waters_kJ_per_mol": -49.1}, {"hydrogen_bonds_given_to_the_outer_waters": 0, "hydrogen_bonds_taken_from_them": 9, "ωB97M-V_charge_on_them_e": -0.72, "ωB97M-V_chemical_potential_less_that_with_no_outer_waters_kJ_per_mol": -54.0}]}, {"species": "[In(SO₃)(H₂O)₅]⁺", "spin": "singlet", "coordination_number": 7, "shape": "pentagonal bipyramidal", "opposite_each_other": ["H₂O and H₂O"], "bonds_to_the_centre": [{"donor": "O of SO₃", "B3LYP-D4_lengths_Å": [2.249, 2.263], "ωB97M-V_bond_orders": [0.38, 0.37]}, {"donor": "H₂O", "B3LYP-D4_lengths_Å": [2.219, 2.244, 2.287, 2.287, 2.301], "ωB97M-V_bond_orders": [0.3, 0.3, 0.27, 0.26, 0.26]}], "ωB97M-V_charges_e": {"In": 1.53, "SO₃": -1.3, "H₂O, on average": 0.15}, "most_positive_proton": {"on": "O", "ωB97M-V_charge_e": 0.444, "B3LYP-D4_bond_length_Å": 0.973}, "ωB97M-V_levels_eV": {"highest filled": -9.42, "lowest empty": 0.096}, "ωB97M-V_dipole_D": 23.28, "ωB97M-V_SMD_solvation_energy_kJ_per_mol": -504.5, "CCSD_T1_diagnostic": 0.0162, "B3LYP-D4_zero_point_energy_kJ_per_mol": 355.1, "symmetry_number": 2, "searched": {"relaxations by the learned potential": 220, "constitutions ranked by DFT": 32, "forms that DFT began to relax": 9}, "other_forms": [{"form": "[In(SO₃)(H₂O)₄]⁺", "spin": "singlet", "shape": "octahedral", "donors": {"O of SO₃": 2, "H₂O": 4}, "free_energy_above_it_with_no_outer_waters_kJ_per_mol": {"ωB97M-V": 2.5, "PBE0-D3(BJ)": -3.1, "r²SCAN-D4": 5.0, "LC-ωPBE-D3(BJ)": -3.8}}, {"form": "[In(HSO₃)(OH)(H₂O)₄]⁺", "spin": "singlet", "shape": "octahedral", "donors": {"O of HSO₃": 1, "H₂O": 4, "OH": 1}, "the_ligands'_movable_protons_are_on": {"O": 1}, "free_energy_above_it_with_no_outer_waters_kJ_per_mol": {"ωB97M-V": 14.7, "PBE0-D3(BJ)": 8.1, "r²SCAN-D4": 12.9, "LC-ωPBE-D3(BJ)": 11.9}}], "B3LYP-D4_harmonic_wavenumbers_cm⁻¹": "15 44 63 82 93 109 112 118 128 134 152 163 174 190 202 226 232 276 311 316 344 356 389 440 442 461 470 510 511 606 624 633 645 655 669 799 864 938 978 1554 1570 1576 1579 1583 3132 3722 3728 3732 3734 3764 3797 3801 3810 3813", "B3LYP-D4_atoms_Å": "In 0.000 0.000 0.000; O 1.309 -1.640 0.849; S 2.681 -0.912 0.646; O 2.105 0.546 0.575; O 3.124 -1.244 -0.765; O 0.041 2.285 -0.088; O 0.905 -0.388 -2.017; O -1.854 0.645 -1.173; O -1.301 -1.897 -0.049; O -1.019 0.367 1.937; H -1.846 -2.026 -0.844; H 1.798 -0.782 -1.789; H 0.944 2.635 -0.169; H -1.897 0.262 -2.066; H -1.387 1.261 2.044; H -1.744 -0.251 2.135; H 0.432 -1.052 -2.548; H -2.693 0.398 -0.745; H -0.740 -2.688 0.023; H -0.467 2.666 -0.824", "its_clusters_with_outer_waters": [{"hydrogen_bonds_given_to_the_outer_waters": 8, "hydrogen_bonds_taken_from_them": 5, "ωB97M-V_charge_on_them_e": 0.4, "B3LYP-D4_bonds_to_the_centre_Å": {"O of SO₃": [2.285, 2.425], "H₂O": [2.198, 2.22, 2.234, 2.267, 2.268]}, "ωB97M-V_chemical_potential_less_that_with_no_outer_waters_kJ_per_mol": -42.3}], "the_first_cluster's_B3LYP-D4_atoms_Å": "In 0.000 0.000 0.000; O 1.442 -1.129 1.366; S 2.628 -0.109 1.512; O 1.842 1.164 1.064; O 3.568 -0.406 0.361; O -0.332 2.176 -0.546; O 1.560 -0.392 -1.550; O -1.346 -0.052 -1.765; O -0.963 -2.040 0.228; O -1.349 0.651 1.609; H -1.951 -1.987 0.233; H 2.430 -0.405 -1.078; H -0.070 2.760 0.183; H -1.385 -0.942 -2.216; H -0.890 1.325 2.184; H -1.718 -0.056 2.203; H 1.459 -1.308 -1.935; H -2.283 0.171 -1.501; H -0.733 -2.431 1.105; H 0.220 2.470 -1.332; O 1.263 -2.935 -2.337; H 1.885 -3.297 -2.985; H 1.531 -3.306 -1.453; O 3.234 2.835 -0.649; H 4.034 2.355 -0.911; H 2.774 2.231 -0.019; O 0.917 -5.233 2.082; H 1.413 -4.757 1.369; H 1.598 -5.582 2.677; O 1.271 2.914 -2.517; H 1.131 3.826 -2.815; H 2.075 2.946 -1.936; O 4.673 -2.905 -0.021; H 4.380 -1.983 0.171; H 5.260 -3.143 0.712; O 2.021 -3.610 0.167; H 3.005 -3.544 0.114; H 1.767 -2.756 0.587; O -3.642 -1.767 0.690; H -3.418 -1.655 1.643; H -4.260 -2.512 0.639; O -2.421 -1.328 3.092; H -2.720 -1.165 3.998; H -1.671 -1.969 3.147; O -3.846 0.426 -0.939; H -3.890 -0.314 -0.287; H -3.894 1.235 -0.407; O -0.182 -2.817 2.793; H 0.557 -2.214 2.563; H 0.171 -3.731 2.669; O 0.191 2.467 2.826; H 0.425 2.325 3.756; H 0.936 2.083 2.306; O -1.334 -2.421 -3.022; H -1.937 -3.054 -2.602; H -0.428 -2.732 -2.786"}], "run_times": ["a search by a learned potential (OrbMol-v2, with a cheap continuum), with single points by B3LYP-D4 in C-PCM water in PySCF, 3 runs (3 to 25 atoms): 18 to 179 s each on 8 vCPUs (AMD EPYC).", "relaxation of the likeliest forms by B3LYP-D4 in C-PCM water, in PySCF, 3 runs (19 to 25 atoms): 99 to 627 s each on 8 vCPUs (AMD EPYC, Intel Xeon).", "a search by a learned potential (OrbMol-v2, with a cheap continuum), with single points and forces by B3LYP-D4 in C-PCM water in PySCF (25 atoms): 411 s on 8 vCPUs (AMD EPYC).", "relaxation of the likeliest forms by B3LYP-D4 in C-PCM water, in PySCF, 2 runs (3 to 4 atoms): 17 to 356 s each on 4 vCPUs (AMD EPYC).", "vibrations by B3LYP-D4 in C-PCM water, in PySCF, 2 runs (3 to 4 atoms): 5 to 20 s each on 4 vCPUs (AMD EPYC).", "def2-TZVPD single points in PySCF, in four functionals in SMD water, and in ωB97M-V also in C-PCM and a vacuum, 10 runs (3 to 25 atoms): 11 to 746 s each on 4 vCPUs (AMD EPYC, Intel Xeon).", "vibrations by B3LYP-D4 in C-PCM water, in PySCF, 6 runs (17 to 25 atoms): 238 to 597 s each on 16 vCPUs (AMD EPYC, Intel Xeon).", "a search of outer waters by a learned potential (OrbMol-v2, with a cheap continuum), 8 runs (40 to 61 atoms): 334 to 1,057 s each on 32 vCPUs (AMD EPYC, Intel Xeon).", "relaxation with outer waters by B3LYP-D4 in C-PCM water, in PySCF, 8 runs (40 to 61 atoms): 340 to 1,228 s each on 16 vCPUs (AMD EPYC, Intel Xeon).", "def2-TZVPD single points in PySCF, in three functionals in SMD water, 2 runs (55 atoms): 1,072 to 1,727 s each on 16 vCPUs (AMD EPYC).", "def2-TZVPD single points in PySCF, in three functionals in SMD water, 3 runs (56 to 61 atoms): 826 to 1,000 s each on 32 vCPUs (AMD EPYC, Intel Xeon).", "vibrations with outer waters by B3LYP-D4 in C-PCM water, in PySCF, 10 runs (40 to 56 atoms): 1,008 to 2,388 s each on 32 vCPUs (AMD EPYC, Intel Xeon).", "def2-TZVPD single points in PySCF, in three functionals in SMD water, 3 runs (40 atoms): 898 to 1,031 s each on 8 vCPUs (AMD EPYC).", "a search by a learned potential (OrbMol-v2, with a cheap continuum), with single points and forces by B3LYP-D4 in C-PCM water in PySCF (23 atoms): 442 s on 16 vCPUs (AMD EPYC)."]}